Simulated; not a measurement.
{"formula": "HoIrSi3", "space_group": "I4mm", "property": "relaxed structure and formation energy", "method": {"name": "r²SCAN", "program": "our DFT code", "known_error": "On compounds of trivalent lanthanides with 4f in the core in our tests, it missed measured volumes by 1.5% and five formation enthalpies by 0.1 eV per atom on average. Its competing phases and elements may have used one too. Put on one zero, their energies agreed within 0.13 meV per atom in nine of ten, but about one magnetic run in fifty ended in another state."}, "notes": ["A learned potential took the relaxation's first steps, and DFT finished it. No distortion of lower symmetry was looked for, except any that an order of spins or orbitals brings, so the crystal may be unstable against one.", "The values with spin–orbit coupling rest on a further run, with no atom moved. All the others leave it out. The coupling's change in the states at the Fermi level is from a coarse mesh of k-points, which in our tests left it up to 0.06 per eV per atom off.", "The hull is built from a list of measured and predicted phases of these elements, in the same method. Most of those were relaxed by a learned potential and then loosely by DFT, which in a few left the potential's cell as it was.", "The states at the Fermi level are averaged over about 0.1 eV.", "A label such as Si1 counts that element's sites, in the structure's order.", "The formation energy is relative to hcp Ho (taken without spin, though weak 5d moments would lower it by about 20 meV per atom), fcc Ir and diamond Si.", "Our list of phases has no other structure of this formula, so none was compared.", "Ho is calculated as trivalent, with its 4f electrons held in the core, so their moment and levels are left out. Its PAW file is pslibrary's, regenerated with an added f projector that was set by agreement with VASP.", "Holding 4f in the core leaves false steps in formation energy from one lanthanide to the next. The energy above the hull mostly cancels these steps. A frozen 4f shell overstates the lanthanides' contraction. In our r²SCAN tests against measured cells, insulators' volumes were typically 2% too large with Pr or Nd and 1 to 2% too small with Dy to Tm, against 0.5% too large with Y, La or Lu.", "Its values with spin–orbit coupling are our DFT code's without it, plus the changes that VASP finds in r²SCAN, since our DFT code can't add it with our PAW files that hold 4f electrons in the core."], "values": {"formation_energy_eV_per_atom": -0.823, "energy_above_hull_meV_per_atom": 15, "band_gap_eV": 0.0, "states_at_fermi_level_per_eV_per_atom": 0.24, "unenhanced_sommerfeld_coefficient_mJ_per_K2_per_mol_of_atoms": 0.57, "density_g_per_cm3": 8.69, "volume_Å3_per_atom": 16.87, "magnetic_order_without_4f_moments": "none", "formation_energy_with_spin_orbit_eV_per_atom": -0.815, "band_gap_with_spin_orbit_eV": 0.0, "states_at_fermi_level_with_spin_orbit_per_eV_per_atom": 0.23, "dimensions_of_bonding": 3, "is_polar": true, "nearest_neighbours_Å": {"Ir–Si": 2.32, "Ho–Si": 3.05}, "neighbours": {"Ho": "12 Si (4 at 3.05, 4 at 3.08 and 4 at 3.34 Å) and 5 Ir (4 at 3.31 and 1 at 3.37 Å)", "Ir": "5 Si (1 at 2.32 and 4 at 2.35 Å) and 5 Ho (4 at 3.31 and 1 at 3.37 Å)", "Si1": "1 Ir at 2.32 Å, 4 Si at 2.54 Å and 4 Ho at 3.05 Å", "Si2": "2 Ir at 2.35 Å, 2 Si at 2.54 Å and 4 Ho (2 at 3.08 and 2 at 3.34 Å) [4 more Si at 2.94 Å]"}, "lowest_mixture_of_other_formulas": [{"formula": "Ho5Ir4Si14", "space_group": "P2_1/c", "share_of_atoms": 0.657, "formation_energy_eV_per_atom": -0.818, "structure_is_by_analogy": true}, {"formula": "Ho2Ir3Si5", "space_group": "Ibam", "share_of_atoms": 0.286, "formation_energy_eV_per_atom": -1.052, "structure_is_by_analogy": true}, {"formula": "Si", "share_of_atoms": 0.057}], "energy_above_that_mixture_meV_per_atom": 15}, "structure": {"cell": {"a": 4.156, "c": 9.771}, "sites": [["Ho", "2a", 0, 0, 0], ["Ir", "2a", 0, 0, 0.3451], ["Si", "2a", 0, 0, 0.5821], ["Si", "4b", 0, 0.5, 0.232]], "relaxed_in": "r²SCAN", "before_relaxation": {"source": "a calculated one from the Materials Project", "space_group": "I4mm", "cell": {"a": 4.159, "c": 9.776}, "sites": [["Ho", "2a", 0, 0, 0], ["Ir", "2a", 0, 0, 0.3461], ["Si", "2a", 0, 0, 0.5832], ["Si", "4b", 0, 0.5, 0.2326]]}}, "notes_on_the_results": {"notes": ["The relaxed crystal is itself among the listed phases, one from the Materials Project, and the Materials Project or the COD lists a sample in its space group.", "No lower state came from starting with parallel spins.", "Its electrons could fill whole bands, but these overlap the next by at least 1.96 eV."]}, "run_times": {"relaxation_and_ground_state": ["Our DFT code, r²SCAN single point, 5 runs (5 atoms): from 8 s (400 k-points, light settings) to 12 s (400 k-points, spin-polarised, light settings) on 4 vCPUs (AMD EPYC), summing to 52 s.", "Our DFT code, r²SCAN relaxation (5 atoms, 512 k-points, 5 steps): 16 s on 4 vCPUs (AMD EPYC).", "Our DFT code, r²SCAN single point with band energies (5 atoms, 512 k-points, bands at 284 k-points): 22 s on 4 vCPUs (AMD EPYC)."]}}